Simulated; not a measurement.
{"formula": "Cs3Ge2Br4Cl3", "space_group": "Imm2", "property": "refractive index and optical absorption", "method": {"name": "r²SCAN+rVV10 by independent particles, moved to HSE06's gap, without excitons, local fields, phonons or spin–orbit coupling", "program": "dft", "known_error": "In our tests on 54 crystals with direct gaps over 1.2 eV, it missed the refractive index measured below the gap by 3% on average, while Abbe numbers were about a quarter too high, and absorption near the edge was often only half the measured."}, "notes": ["The onsets share the error of HSE06's gap. In our tests on 31 oxides and halides of Zn, Cd, Ga, In, Ge, Sn or Sb, HSE06's gap was nearly always narrower than the measured one, by 0.55 eV on average.", "Coordinates of k are in the reciprocal axes of the conventional cell.", "The remaining notes are on the crystal's structure and ground state.", "The gap of a halide in r²SCAN+rVV10 is typically 25 to 35% too narrow, by our tests."], "caution": "Some of these results are doubtful; see the notes after them.", "values": {"refractive_index_at_long_wavelengths": 2.17, "electronic_permittivity": 4.69, "refractive_index_at_589_nm": 2.36, "refractive_index_at_589_nm_by_polarisation": {"along a": 2.38, "along b": 2.2, "along c": 2.51}, "birefringence_at_long_wavelengths": 0.23, "birefringence_at_589_nm": 0.313, "abbe_number": null, "onset_of_direct_absorption_at_1_per_μm_eV": 1.75, "onset_above_band_gap_eV": 0.0, "onset_of_direct_absorption_at_10_per_μm_eV": 2.57, "direct_absorption_at_589_nm_per_μm": 6.1, "efficiency_of_an_ideal_solar_cell_0.5_μm_thick_by_direct_absorption_percent": 28.0}, "structure": {"cell": {"a": 5.264, "b": 28.224, "c": 5.496}, "sites": [["Cs", "2a", 0, 0, 0], ["Cs", "4d", 0, 0.18, -0.0026], ["Ge", "4d", 0, 0.4056, 0.9926], ["Br", "4d", 0, 0.307, -0.0034], ["Br", "4d", 0, 0.4084, 0.5216], ["Cl", "2b", 0, 0.5, 0.0067], ["Cl", "4d", 0, 0.0931, 0.5029]], "relaxed_in": "r²SCAN+rVV10", "starting_structure": "a calculated one from the Alexandria database"}, "ground_state": {"method": "r²SCAN+rVV10", "program": "dft", "energy_above_hull_meV_per_atom": 14, "magnetic_order": "none"}, "notes_on_the_results": {"notes": ["Every transition is moved up by 0.40 eV, which makes the least direct gap 1.75 eV, as in HSE06. That is also its band gap.", "The transition across r²SCAN+rVV10's least direct gap, at the zone-boundary point k = (0.5, 0, 0.5), is allowed: its Kane energy 2|p|²/m is 4.01 eV, as a mean over polarisations (0.22 along a, 0.00 along b and 12 along c). Another strong transition lies only 0.13 eV higher, and isn't counted.", "Some polarisation reaches 1 per μm at 1.75 eV, and at 2.62 eV all of them do, a spread of 0.88 eV. By axis, it is first reached at 1.85 eV along a, 2.62 eV along b and 1.75 eV along c.", "Up to 9 eV, the mean ε₂, smoothed by 0.1 eV, has peaks of 3.4 at 3.2 eV, 3.6 at 4.0 eV, 3.2 at 5.1 eV and 2.7 at 7.6 eV.", "Light of 589 nm lies above the direct gap, so the index there is the real part of a complex one, which we haven't tested and which can change fast with the wavelength. The mean index doesn't rise from 656 nm to 486, where it is 2.51 and 2.48, so it has no Abbe number.", "Sunlight (AM1.5G) offers 21.2 mA/cm² above the band gap of 1.75 eV, of which a film 500 nm thick on a mirror, with no reflection at its front, absorbs 21.0. With only the radiative loss of a perfect absorber with that gap, a film's efficiency would be 28.0%.", "Spin–orbit coupling, which is left out, narrows the band gap by 0.05 eV, and may move the onsets by as much."]}, "run_times": {"this_property": ["HSE06 single point with band energies (12 atoms, 35 k-points, bands at 3 k-points): 33 s on 16 vCPUs (Intel Xeon).", "r²SCAN+rVV10 single point with independent-particle optics (12 atoms, 48 k-points, 24-point k-mesh for the optics, 123 bands, k·p interpolation between the k-points): 1.8 min on 4 vCPUs (Intel Xeon).", "r²SCAN+rVV10 single point with independent-particle optics (12 atoms, 48 k-points, 1 k-point for the optics, 21 empty bands): 81 s on 4 vCPUs (Intel Xeon).", "Together these used 21 vCPU-minutes."]}}